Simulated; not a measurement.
{"material": "amorphous SiO₂/largely crystalline HfO₂ with an oxide layer of 50% Ca and 50% V", "family": "dipole layers between amorphous silica and largely crystalline hafnia", "design": {"dopant": "V", "codopant": "Ca", "share": 50}, "added_cations_1e14_per_cm2": {"Ca": 3.63, "V": 3.63}, "method": "Learned potentials made this structure. NEP89 quenched the two films, and PET-MAD relaxed them, and then, with every mass set to 25 u, melted the middle of the stack at 5000 K, held it at 3200 K for 4.5 ps, cooled it to 1400 K in 9 ps and then to 100 K, and relaxed it. r²SCAN at 500 eV (PAW, Γ point, dipole correction) then relaxed it for up to 12 steps, towards 0.12 eV/Å. Atoms tagged 0 stayed where the potentials put them, and those tagged 2 moved as one body. The undoped stacks' and crystalline oxides' values were calculated beforehand in the DFT code, with the same PAW files. A threshold shift is the vacuum step of a blank, which is the same stack with a layer of HfO₂, less this stack's.", "check_against_measurements": "This method missed its check: for six elements, differences between mean shifts were 0.32 V off, where 0.25 was allowed and predicting no change gives 0.44. That supports a large change's direction, and not its size. The other quantities are unchecked. No measured shift was compared for Ca. No measured shift was compared for V.", "limits": "There is no silicon channel, gate metal or fixed charge, and the layer was put at the interface by hand. The potentials have no explicit long-range electrostatics. PET-MAD's energies favour large dipoles more than r²SCAN's do, so it probably exaggerates differences between layers. The slab's free faces can set its gap. The melt's height is fixed by an assumed volume for each oxide, which the added thickness mostly repeats.", "note": "This is one small glass. Its step scatters from glass to glass by 0.6 to 1.2 V, depending on the layer, so only the mean of many is a prediction. A state's shares are as the DFT code divides it among the atoms, and another division would give other shares.", "zero_of_the_shifts": "The blank only adds HfO₂ to HfO₂, which should shift nothing, yet its vacuum step lies 0.26 ± 0.05 V from that of the stack with no layer, for an unknown cause. So the zero of these shifts is unsure by about that much, and those from the blank were mostly more negative than the measured ones.", "threshold_shift_of_all_cells_V": {"mean": -0.454, "standard_error": 0.074, "cells": 126, "mean_from_the_stack_with_no_layer": -0.197}, "r2SCAN": {"vacuum_step_hafnia_less_silica_eV": -1.466, "slab_gap_eV": 1.178, "highest_filled_state_shares": {"Si": 0.03, "O": 0.93, "Hf": 0.0, "V": 0.0, "Ca": 0.03}, "lowest_empty_state_shares": {"Si": 0.01, "O": 0.26, "Hf": 0.01, "V": 0.72, "Ca": 0.01}, "threshold_shift_V": -0.839, "largest_force_left_eV_per_angstrom": 0.113, "dopants": {"Ca": {"effective_coordination_number": 4.08, "oxygen_bond_angstrom": 2.289, "share_of_its_oxygens_on_Si": 0.24, "share_of_its_oxygens_on_Hf": 0.47}, "V": {"effective_coordination_number": 3.74, "oxygen_bond_angstrom": 1.697, "share_of_its_oxygens_on_Si": 0.4, "share_of_its_oxygens_on_Hf": 0.27}}, "Si_O_Si_bridges": 42, "oxygens_on_one_Si": 12, "O_O_bonds": 0}, "structure_from_the_learned_potentials": {"cell_angstrom": [10.5, 10.5, 29.0], "elements": "Si O Si Si Si O O Si O O Si O O O O O Si O Si O O O O Si O Si Si O O O O Si O O O Si Si Si O O O Si Si Si Si O Si O O O O O O Si O O Si O O O O O O O O O Si O O Si O O Hf Hf O O O O Hf O Hf O O O O O O O Hf O O O O Hf Hf O O O Hf Hf O O Hf Hf O O O Hf O O O O O O O Hf Hf O Hf O O O O O O O O Hf O Hf O Hf Hf O O Hf O Hf O Hf O Hf Hf O V O O O O O O Ca O O O O O V V Ca V O Ca O O Ca", "tags": "0001010000011000011101010110001101000011101101101010110000110100111010112122212111221112112122221221222122112211222122111122111212112112212211111111111111111111111111", "positions_angstrom": [[4.517, 4.554, 6.047], [3.075, 4.313, 6.74], [4.161, 9.939, 6.064], [7.082, 1.57, 11.66], [8.043, 7.101, 6.13], [4.183, 0.62, 10.116], [4.951, 3.144, 5.391], [3.866, 0.668, 8.545], [1.1, 3.578, 8.407], [8.564, 9.489, 8.496], [5.426, 1.963, 6.408], [9.881, 9.918, 10.638], [8.125, 1.582, 12.912], [9.339, 2.092, 8.135], [1.422, 2.11, 6.3], [8.844, 5.83, 5.533], [1.598, 0.598, 6.88], [2.674, 7.049, 12.34], [4.291, 0.412, 11.724], [7.575, 0.638, 10.376], [9.036, 8.365, 6.192], [3.952, 5.082, 11.244], [6.899, 2.22, 6.973], [2.593, 5.446, 12.066], [2.257, 0.732, 8.359], [4.947, 6.243, 10.695], [8.373, 9.787, 10.084], [7.51, 6.721, 7.627], [4.508, 1.939, 7.762], [8.569, 0.456, 6.238], [6.414, 1.415, 15.45], [7.12, 7.728, 12.25], [5.689, 4.797, 7.154], [1.333, 1.682, 14.492], [2.621, 10.382, 5.845], [6.006, 6.187, 7.926], [9.541, 4.578, 6.249], [8.461, 1.982, 6.754], [4.045, 7.503, 10.202], [5.882, 5.854, 9.479], [7.633, 8.563, 10.964], [9.264, 9.726, 7.028], [1.612, 1.317, 12.934], [5.811, 5.595, 16.447], [1.624, 3.633, 6.854], [4.009, 9.34, 12.082], [0.541, 9.323, 11.536], [5.227, 0.574, 5.593], [1.246, 4.957, 11.361], [0.638, 4.596, 5.99], [0.957, 2.412, 11.96], [5.017, 7.252, 7.205], [0.113, 7.921, 12.236], [3.129, 8.238, 11.313], [9.304, 4.631, 7.882], [4.519, 5.859, 5.056], [5.155, 7.275, 5.579], [0.322, 10.137, 7.073], [6.642, 8.671, 13.53], [8.224, 6.751, 12.968], [6.736, 7.377, 5.195], [1.842, 8.947, 10.646], [4.384, 8.617, 5.158], [4.37, 9.854, 7.704], [5.921, 6.688, 11.926], [9.764, 3.595, 10.34], [0.135, 3.782, 11.692], [8.979, 3.137, 5.732], [5.622, 8.103, 18.277], [10.008, 3.449, 8.767], [3.183, 1.258, 12.558], [9.772, 4.171, 12.98], [3.691, 2.921, 22.424], [1.917, 6.572, 19.758], [8.934, 1.51, 21.938], [3.693, 1.548, 23.898], [1.943, 4.039, 22.122], [5.754, 0.755, 12.226], [0.192, 2.924, 22.419], [7.209, 2.658, 20.27], [5.44, 1.392, 19.807], [3.708, 2.706, 20.322], [5.439, 1.51, 21.938], [3.688, 6.808, 23.869], [3.741, 5.401, 20.049], [9.06, 5.081, 18.218], [7.342, 9.504, 16.157], [1.946, 9.295, 22.11], [7.348, 3.858, 18.457], [3.124, 3.458, 15.982], [7.191, 4.369, 23.942], [1.918, 5.071, 18.261], [3.688, 4.366, 23.944], [0.194, 8.179, 22.39], [5.439, 5.517, 23.508], [8.94, 4.036, 22.127], [3.71, 0.242, 19.682], [3.697, 9.605, 23.928], [8.944, 0.254, 23.516], [0.131, 9.16, 18.61], [5.439, 4.036, 22.132], [0.193, 4.369, 23.937], [7.194, 8.175, 22.394], [3.662, 4.011, 18.657], [0.19, 6.808, 23.862], [5.437, 6.764, 21.916], [0.15, 7.923, 20.274], [8.946, 6.477, 19.769], [5.448, 9.293, 22.113], [1.943, 6.768, 21.912], [2.165, 2.553, 18.369], [7.054, 5.431, 19.709], [7.188, 1.551, 23.899], [0.195, 9.606, 23.928], [0.193, 1.55, 23.889], [8.941, 1.245, 19.821], [3.695, 8.176, 22.392], [7.188, 6.809, 23.87], [1.827, 1.737, 16.485], [0.197, 5.412, 20.069], [8.892, 2.579, 18.333], [8.951, 7.902, 18.313], [8.935, 6.765, 21.912], [7.198, 9.606, 23.933], [7.222, 7.913, 20.275], [3.661, 7.895, 20.217], [3.8, 0.979, 16.334], [1.943, 5.517, 23.5], [0.367, 3.113, 16.617], [7.188, 2.922, 22.425], [0.211, 2.639, 20.211], [7.305, 9.187, 18.624], [8.941, 5.516, 23.503], [1.705, 7.91, 18.237], [0.274, 0.084, 20.065], [5.446, 0.254, 23.517], [1.947, 1.512, 21.936], [0.183, 3.913, 18.562], [8.943, 9.294, 22.111], [1.946, 0.254, 23.514], [5.821, 0.244, 17.939], [1.983, 1.212, 19.874], [5.371, 6.737, 19.759], [7.144, 0.128, 20.049], [6.375, 8.496, 15.254], [8.978, 10.404, 18.237], [0.929, 10.365, 12.703], [4.686, 5.611, 15.255], [4.869, 9.241, 15.581], [1.432, 0.129, 17.676], [9.348, 8.936, 14.416], [7.472, 4.056, 13.008], [5.075, 3.329, 13.929], [5.428, 2.902, 18.394], [4.975, 5.589, 17.845], [2.59, 4.7, 13.534], [6.871, 4.413, 16.5], [5.387, 0.455, 16.27], [9.725, 7.511, 13.684], [8.556, 0.589, 14.724], [3.914, 4.175, 14.642], [6.628, 6.944, 15.937], [0.577, 4.37, 14.807], [6.749, 3.071, 11.279], [0.032, 6.531, 14.724], [3.587, 9.129, 18.149]]}, "structure_after_r2SCAN": {"cell_angstrom": [10.5, 10.5, 29.0], "elements": "Si O Si Si Si O O Si O O Si O O O O O Si O Si O O O O Si O Si Si O O O O Si O O O Si Si Si O O O Si Si Si Si O Si O O O O O O Si O O Si O O O O O O O O O Si O O Si O O Hf Hf O O O O Hf O Hf O O O O O O O Hf O O O O Hf Hf O O O Hf Hf O O Hf Hf O O O Hf O O O O O O O Hf Hf O Hf O O O O O O O O Hf O Hf O Hf Hf O O Hf O Hf O Hf O Hf Hf O V O O O O O O Ca O O O O O V V Ca V O Ca O O Ca", "tags": "0001010000011000011101010110001101000011101101101010110000110100111010112122212111221112112122221221222122112211222122111122111212112112212211111111111111111111111111", "positions_angstrom": [[4.517, 4.554, 6.047], [3.075, 4.313, 6.74], [4.161, 9.939, 6.064], [7.236, 1.692, 11.623], [8.043, 7.101, 6.13], [4.244, 0.652, 10.105], [4.951, 3.144, 5.391], [3.866, 0.668, 8.545], [1.1, 3.578, 8.407], [8.564, 9.489, 8.496], [5.426, 1.963, 6.408], [10.048, 10.058, 10.506], [8.283, 1.729, 12.869], [9.339, 2.092, 8.135], [1.422, 2.11, 6.3], [8.844, 5.83, 5.533], [1.598, 0.598, 6.88], [2.774, 7.239, 12.323], [4.42, 0.574, 11.718], [7.721, 0.731, 10.367], [9.036, 8.365, 6.192], [4.043, 5.277, 11.239], [6.899, 2.22, 6.973], [2.668, 5.65, 12.014], [2.257, 0.732, 8.359], [5.106, 6.393, 10.734], [8.503, 9.876, 10.065], [7.51, 6.721, 7.627], [4.508, 1.939, 7.762], [8.569, 0.456, 6.238], [6.7, 1.792, 15.315], [7.306, 7.861, 12.264], [5.689, 4.797, 7.154], [1.501, 1.955, 14.409], [2.621, 10.382, 5.845], [6.006, 6.187, 7.926], [9.541, 4.578, 6.249], [8.461, 1.982, 6.754], [4.293, 7.727, 10.292], [5.929, 5.901, 9.484], [7.825, 8.654, 10.964], [9.264, 9.726, 7.028], [1.786, 1.576, 12.856], [6.063, 5.95, 16.264], [1.624, 3.633, 6.854], [4.082, 9.541, 12.182], [0.709, 9.546, 11.456], [5.227, 0.574, 5.593], [1.305, 5.197, 11.304], [0.638, 4.596, 5.99], [1.147, 2.671, 11.878], [5.017, 7.252, 7.205], [0.253, 8.201, 12.243], [3.286, 8.434, 11.341], [9.304, 4.631, 7.882], [4.519, 5.859, 5.056], [5.155, 7.275, 5.579], [0.322, 10.137, 7.073], [6.759, 8.895, 13.435], [8.435, 6.998, 13.065], [6.736, 7.377, 5.195], [2.021, 9.116, 10.604], [4.384, 8.617, 5.158], [4.37, 9.854, 7.704], [6.16, 6.752, 11.934], [9.815, 3.687, 10.336], [0.231, 3.979, 11.634], [8.979, 3.137, 5.732], [5.868, 8.542, 18.119], [10.008, 3.449, 8.767], [3.358, 1.513, 12.502], [9.879, 4.347, 12.935], [3.938, 3.392, 22.267], [2.167, 7.017, 19.605], [9.181, 1.981, 21.782], [3.94, 2.02, 23.741], [2.191, 4.51, 21.965], [5.897, 0.894, 12.18], [0.439, 3.395, 22.262], [7.453, 3.121, 20.111], [5.674, 1.841, 19.661], [3.948, 3.166, 20.169], [5.686, 1.981, 21.781], [3.936, 7.279, 23.712], [3.999, 5.856, 19.873], [9.292, 5.534, 18.065], [7.536, 9.9, 16.012], [2.193, 9.766, 21.953], [7.579, 4.311, 18.322], [3.388, 3.874, 15.942], [7.438, 4.84, 23.786], [2.158, 5.508, 18.117], [3.935, 4.837, 23.787], [0.442, 8.65, 22.233], [5.686, 5.988, 23.351], [9.187, 4.507, 21.97], [3.954, 0.696, 19.53], [3.944, 10.076, 23.771], [9.191, 0.725, 23.359], [0.372, 9.597, 18.464], [5.686, 4.508, 21.975], [0.44, 4.84, 23.78], [7.441, 8.646, 22.237], [3.903, 4.447, 18.496], [0.438, 7.28, 23.705], [5.684, 7.235, 21.759], [0.388, 8.379, 20.12], [9.183, 6.936, 19.614], [5.696, 9.764, 21.956], [2.191, 7.239, 21.755], [2.417, 2.974, 18.227], [7.292, 5.891, 19.561], [7.436, 2.022, 23.743], [0.443, 10.077, 23.771], [0.44, 2.021, 23.732], [9.182, 1.695, 19.667], [3.942, 8.647, 22.235], [7.436, 7.28, 23.714], [2.089, 2.121, 16.378], [0.433, 5.869, 19.912], [9.122, 3.037, 18.191], [9.19, 8.35, 18.148], [9.182, 7.236, 21.756], [7.445, 10.077, 23.776], [7.472, 8.378, 20.113], [3.908, 8.352, 20.051], [4.056, 1.39, 16.137], [2.19, 5.988, 23.344], [0.606, 3.478, 16.504], [7.436, 3.394, 22.268], [0.462, 3.096, 20.057], [7.547, 9.632, 18.465], [9.188, 5.988, 23.346], [1.945, 8.347, 18.093], [0.512, 0.536, 19.91], [5.693, 0.726, 23.36], [2.194, 1.983, 21.78], [0.418, 4.365, 18.421], [9.191, 9.765, 21.954], [2.194, 0.726, 23.357], [6.036, 0.678, 17.779], [2.224, 1.656, 19.746], [5.613, 7.189, 19.605], [7.384, 0.589, 19.88], [6.553, 8.85, 15.166], [9.219, 10.863, 18.063], [1.086, 10.643, 12.577], [4.971, 5.945, 15.036], [5.055, 9.607, 15.483], [1.688, 0.535, 17.534], [9.577, 9.259, 14.448], [7.575, 4.142, 12.995], [5.209, 3.586, 13.815], [5.669, 3.332, 18.244], [5.244, 5.98, 17.662], [2.7, 4.91, 13.48], [7.119, 4.762, 16.309], [5.642, 0.835, 16.106], [9.921, 7.822, 13.726], [8.882, 0.948, 14.76], [4.114, 4.507, 14.536], [6.881, 7.317, 15.852], [0.709, 4.684, 14.706], [6.902, 3.188, 11.233], [0.287, 6.857, 14.731], [3.821, 9.575, 17.981]]}, "run_times": ["melt and quench of 2 cells with the learned potential PET-MAD, 64 runs (166 atoms): 2,355 to 5,177 s each on 4 vCPUs (AMD EPYC, Intel Xeon).", "r²SCAN relaxation, 128 runs (166 atoms): 123 to 894 s each on 16 vCPUs (AMD EPYC, Intel Xeon).", "HSE06 single point, 4 runs (166 atoms): 862 to 1,132 s each on 16 vCPUs (Intel Xeon)."]}